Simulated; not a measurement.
{"formula": "Ti4C2BiS", "space_group": "P-6m2", "property": "relaxed structure and formation energy", "method": {"name": "r²SCAN", "program": "dft", "known_error": "On compounds other than oxides and halides in our tests, it missed measured formation enthalpies by 0.06 eV per atom and volumes by 1.6% on average. Its competing phases and elements may have used any of our builds. Put on one zero, their energies agreed within 0.13 meV per atom in nine of ten, but about one magnetic run in fifty ended in another state."}, "notes": ["A learned potential took the relaxation's first steps, and DFT finished it. No distortion of lower symmetry was looked for, except any that an order of spins or orbitals brings, so the crystal may be unstable against one.", "The values with spin–orbit coupling rest on a further run, with no atom moved. All the others leave it out.", "The hull is built from a list of measured and predicted phases of these elements, in the same method. Most of those were relaxed by a learned potential and then loosely by DFT, which in a few left the potential's cell as it was.", "In our tests the cohesive energies of 22 transition metals missed by 0.4 eV per atom on average, and a compound carries its elements' errors in proportion.", "Without spin–orbit coupling, which lowers free atoms of Tl, Pb, Bi and Po, the cohesive energy is too high.", "The states at the Fermi level are averaged over about 0.1 eV.", "A label such as Ti1 counts that element's sites, in the structure's order.", "Our list of phases has no other structure of this formula, so none was compared."], "values": {"formation_energy_eV_per_atom": -1.015, "energy_above_hull_meV_per_atom": 35, "cohesive_energy_eV_per_atom": 5.91, "band_gap_eV": 0.0, "states_at_fermi_level_per_eV_per_atom": 0.45, "unenhanced_sommerfeld_coefficient_mJ_per_K2_per_mol_of_atoms": 1.07, "density_g_per_cm3": 6.69, "volume_Å3_per_atom": 14.17, "magnetic_order": "none", "formation_energy_with_spin_orbit_eV_per_atom": -1.005, "band_gap_with_spin_orbit_eV": 0.0, "states_at_fermi_level_with_spin_orbit_per_eV_per_atom": 0.46, "dimensions_of_bonding": 3, "is_polar": false, "nearest_neighbours_Å": {"Ti–C": 2.14, "Ti–S": 2.52, "Ti–Bi": 3.03}, "neighbours": {"Ti1": "3 C at 2.18 Å, 3 S at 2.52 Å and 10 Ti (3 at 2.86, 6 at 3.24 and 1 at 3.38 Å) [TiC₃S₃ octahedron, angles 80 to 96°]", "Ti2": "3 C at 2.14 Å, 9 Ti (3 at 2.86 and 6 at 3.24 Å) and 3 Bi at 3.03 Å", "C": "6 Ti (3 at 2.14 and 3 at 2.18 Å)", "Bi": "6 Ti at 3.03 Å and 6 Bi at 3.24 Å [anticuboctahedron]", "S": "6 Ti at 2.52 Å"}, "lowest_mixture_of_other_formulas": [{"formula": "Ti2CBi", "space_group": "P2_1/m", "share_of_atoms": 0.5, "formation_energy_eV_per_atom": -0.673, "structure_is_by_analogy": true}, {"formula": "Ti2CS", "space_group": "P6_3/mmc", "share_of_atoms": 0.5, "formation_energy_eV_per_atom": -1.427, "structure_is_from": "the Materials Project"}], "energy_above_that_mixture_meV_per_atom": 35}, "structure": {"cell": {"a": 3.241, "c": 12.457}, "sites": [["Ti", "2g", 0, 0, 0.3645], ["Ti", "2h", "1/3", "2/3", 0.1913], ["C", "2i", "2/3", "1/3", 0.2746], ["Bi", "1a", 0, 0, 0], ["S", "1d", "1/3", "2/3", 0.5]], "relaxed_in": "r²SCAN", "before_relaxation": {"source": "a calculated one from the Open Quantum Materials Database", "space_group": "P-6m2", "cell": {"a": 3.246, "c": 12.483}, "sites": [["Ti", "2g", 0, 0, 0.3647], ["Ti", "2h", "1/3", "2/3", 0.1915], ["C", "2i", "2/3", "1/3", 0.2747], ["Bi", "1a", 0, 0, 0], ["S", "1d", "1/3", "2/3", 0.5]]}}, "notes_on_the_results": {"notes": ["Through its 3 C and 3 S, Ti1 shares a face with 1 Ti, edges with 9 Ti, and corners with 9 Ti (Ti–C/S–Ti 136 to 178°). Through its 3 C, Ti2 shares edges with 3 Ti, and corners with 9 Ti (Ti–C–Ti 98 to 178°). That count leaves out Bi.", "The formation energy is relative to ω-Ti (lower in r²SCAN than its usual form), graphite, rhombohedral Bi and orthorhombic S₈.", "No lower state came from starting with parallel or opposed spins."]}, "run_times": {"relaxation_and_ground_state": ["The learned potential PET-MAD, first guess at the structure, which DFT may not use (8 atoms): 10 s on 4 vCPUs (AMD EPYC).", "r²SCAN single point, 11 runs (8 atoms): from 8 s (98 k-points, spin-polarised) to 20 s (900 k-points) on 4 vCPUs (AMD EPYC), summing to 2.4 min.", "r²SCAN single point, 2 runs (16 atoms, spin-polarised, light settings): 14 s (288 k-points) and 14 s (216 k-points) on 16 vCPUs (AMD EPYC).", "r²SCAN relaxation (8 atoms, 432 k-points, 6 steps): 17 s on 4 vCPUs (AMD EPYC).", "r²SCAN relaxation (8 atoms, 900 k-points, 4 steps): 9 s on 16 vCPUs (AMD EPYC).", "r²SCAN single point with band energies (8 atoms, 576 k-points, bands at 184 k-points): 23 s on 4 vCPUs (AMD EPYC).", "r²SCAN single point with density of states (8 atoms, 243 k-points, 1,944-point k-mesh for the density of states): 17 s on 4 vCPUs (AMD EPYC).", "r²SCAN+SOC single point with density of states (8 atoms, 243 k-points, 1,944-point k-mesh for the density of states): 20 s on 16 vCPUs (AMD EPYC).", "Together these used 29 vCPU-minutes."]}}